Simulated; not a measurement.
{"formula": "Y2SnS4", "space_group": "C2/m", "property": "relaxed structure and formation energy", "method": {"name": "r²SCAN+rVV10", "program": "dft"}, "notes": ["A learned potential took the relaxation's first steps, and DFT finished it. No distortion of lower symmetry was looked for, except any that an order of spins or orbitals brings, so the crystal may be unstable against one.", "The values with spin–orbit coupling rest on a further run, with no atom moved. All the others leave it out.", "The hull is built from a list of measured and predicted phases of these elements, in the same method. Most of those were relaxed by a learned potential and then loosely by DFT, which in a few left the potential's cell as it was.", "In our tests the cohesive energies of 22 transition metals missed by 0.4 eV per atom on average, and a compound carries its elements' errors in proportion.", "A label such as S1 counts that element's sites, in the structure's order.", "Our list of phases has no other structure of this formula, so none was compared."], "caution": "Some of these results are doubtful; see the notes after them.", "values": {"formation_energy_eV_per_atom": -1.786, "energy_above_hull_meV_per_atom": 97, "cohesive_energy_eV_per_atom": 5.28, "band_gap_eV": 1.1, "gap_is_direct": false, "least_direct_gap_eV": 1.67, "density_g_per_cm3": 3.86, "volume_Å3_per_atom": 26.13, "magnetic_order": "none", "formation_energy_with_spin_orbit_eV_per_atom": -1.782, "band_gap_with_spin_orbit_eV": 1.08, "least_direct_gap_with_spin_orbit_eV": 1.65, "dimensions_of_bonding": 3, "is_polar": false, "nearest_neighbours_Å": {"Y–S": 2.67, "Sn–S": 2.86}, "neighbours": {"Y": "6 S at 2.67 to 2.84 Å [YS₆ octahedron, angles 83 to 104°]", "Sn": "6 S (2 at 2.86 and 4 at 2.92 Å) [SnS₆ octahedron, angles 80 to 100°]", "S1": "3 Y (2 at 2.67 and 1 at 2.79 Å) and 1 Sn at 2.86 Å", "S2": "3 Y (1 at 2.71 and 2 at 2.84 Å) and 2 Sn at 2.92 Å"}, "shortest_distances_of_other_pairs_Å": {"Y–Sn": 3.65, "Y–Y": 3.91, "Sn–Sn": 3.98}, "lowest_mixture_of_other_formulas": [{"formula": "Y2S3", "space_group": "Pnma", "share_of_atoms": 0.714, "formation_energy_eV_per_atom": -2.427, "structure_is_from": "the Materials Project"}, {"formula": "SnS", "space_group": "Pnma", "share_of_atoms": 0.286, "formation_energy_eV_per_atom": -0.522, "structure_is_from": "the Materials Project"}], "energy_above_that_mixture_meV_per_atom": 97}, "structure": {"cell": {"a": 14.797, "b": 3.983, "c": 6.877, "beta": 115.49}, "sites": [["Y", "4i", 0.2731, 0, 0.2809], ["Sn", "2a", 0, 0, 0], ["S", "4i", 0.1323, 0, 0.4502], ["S", "4i", 0.3547, 0, 0.9963]], "relaxed_in": "r²SCAN+rVV10", "before_relaxation": {"source": "a calculated one from the Alexandria database", "space_group": "C2/m", "cell": {"a": 15.055, "b": 4.006, "c": 6.927, "beta": 115.57}, "sites": [["Y", "4i", 0.2719, 0, 0.2801], ["Sn", "2a", 0, 0, 0], ["S", "4i", 0.1346, 0, 0.4507], ["S", "4i", 0.3543, 0, 0.9973]]}}, "notes_on_the_results": {"notes": ["Through its 6 S, Y shares a face with 1 Sn, edges with 6 Y, and corners with 6 Sn. Through its 6 S, Sn shares faces with 2 Y, edges with 2 Sn, and corners with 12 Y.", "The formation energy is relative to hcp Y (ferromagnetic in r²SCAN+rVV10, unlike the real metal; the moments lower that metal by about 40 meV per Y atom), grey Sn and orthorhombic S₈.", "The Y₂S₃ in the mixture lies 10 meV per atom below a measured form, which is in space group P2_1/m (COD 4030479).", "No moments survive from a start with parallel spins.", "The band gap is indirect, from the zone-boundary point k = (1, 0, 0) to Γ. The least direct gap lies at a point near k = (0.89, 0, −0.27). Here k is in the reciprocal axes of the conventional cell.", "At its size, the gap in r²SCAN+rVV10 is typically 20 to 40% too narrow, by our tests, and can be under half the real one."], "on_the_method": {"known_error": "On compounds with a large volume per atom in our tests, it missed measured formation enthalpies by 0.06 eV per atom and volumes by 1.7% on average. Its competing phases and elements may have used any of our builds. Put on one zero, their energies agreed within 0.13 meV per atom in nine of ten, but about one magnetic run in fifty ended in another state."}}, "run_times": {"relaxation_and_ground_state": ["The learned potential PET-MAD, first guess at the structure, which DFT may not use (7 atoms): 11 s on 4 vCPUs (Intel Xeon).", "r²SCAN+rVV10 single point, 3 runs (7 atoms): from 5 s (36 k-points) to 10 s (240 k-points) on 4 vCPUs (AMD EPYC), summing to 23 s.", "r²SCAN+rVV10 relaxation (7 atoms, 48 k-points, 6 steps): 10 s on 4 vCPUs (AMD EPYC).", "r²SCAN+rVV10 single point with band energies, 3 runs (7 atoms, 48 k-points): from 6 s (bands at 11 k-points) to 12 s (bands at 104 k-points) on 4 vCPUs (AMD EPYC), summing to 26 s.", "r²SCAN+rVV10+SOC single point with band energies (7 atoms, 36 k-points, bands at 11 k-points): 5 s on 16 vCPUs (AMD EPYC).", "Together these used 6.0 vCPU-minutes."]}}